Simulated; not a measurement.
{"formula": "W", "space_group": "Pm-3n", "property": "dilute substitutional solute", "of": {"solute": "Rh"}, "method": {"name": "r²SCAN supercell, relaxed in a fixed cell and corrected for its strain", "program": "dft", "known_error": "In pure non-magnetic metals, plain r²SCAN missed 22 measured heats of solution by 0.13 eV on average and up to 0.5, 32 changes of volume by 0.6 Å³ and up to 3.8, with transition metals' the worst, and 18 bindings with a vacancy by 0.07 eV and up to 0.2, and all three heats at saturation were 0.3 to 0.7 eV too high."}, "notes": ["One atom of Rh took the place of one of W in a supercell of 64 atoms that repeats every 10.1 Å, and the atoms were relaxed in the fixed cell. Each of two unlike sites was calculated.", "No site between the atoms was calculated. Each relaxation kept its starting symmetry, so a lower form with less would have been missed. Zero-point motion and the entropy of vibrations are left out.", "An element's sites are numbered in the order in which the structure lists them.", "The values leave out spin–orbit coupling.", "The remaining notes are on the crystal's structure and ground state.", "A real form can lie above another if it is made at high pressure or temperature. DFT can also misrank two forms, as r²SCAN puts rutile above anatase, and hcp Co above bcc."], "structure": {"cell": {"a": 5.054}, "sites": [["W", "2a", 0, 0, 0], ["W", "6c", 0.25, 0, 0.5]], "relaxed_in": "r²SCAN", "starting_structure": "a calculated one from the Open Quantum Materials Database"}, "values": {"replaces": "W", "site": ["W", "2a", 0, 0, 0], "heat_of_solution_from_its_element_eV": 0.0, "the_same_with_the_replaced_atom_put_in_its_reference_form_eV": -0.11, "heat_of_solution_at_saturation_eV": null, "change_of_volume_Å3_per_solute_atom": -3.0, "strongest_binding_with_a_neighbouring_vacancy_eV": 0.34}, "ground_state": {"method": "r²SCAN", "program": "dft", "energy_above_hull_meV_per_atom": 111, "magnetic_order": "none"}, "notes_on_the_results": {"notes": ["Its heat of solution on W1 is −0.11 eV, counted from fcc Rh (space group Fm-3m). It would be 0.71 eV on W2. At saturation the heat on W1 is 0.29 eV, with a chemical potential, counted from the element at 0 K, of −0.40 eV for Rh, in equilibrium with solid WRh₂ from Alexandria. That heat depends on how stable solid WRh₂ really is, for which only a predicted structure was used. The higher that is, the less dissolves. The heats in these notes put the replaced atom in its element's reference form, which by this method lies 110 meV per atom below the host. That lowers them by as much, or by more where a compound sets one. The heat at saturation isn't settled for this form of the host, and is only for information.", "Relaxing moves the nearest atoms: 12 W by 0.01 Å inwards on average. By the cell's stress and the host's bulk modulus, each atom of Rh would shrink the crystal by 3.0 Å³, or 18% of a mean atom's volume. The Rh has next to no moment.", "Its binding energy with a vacancy of W2 at 2.83 Å is 0.34 eV, so they attract. There the Rh, which is on W1, moves 0.03 Å away from the empty site. That is counted from the solute and the vacancy in cells of their own, with every cell corrected for its strain.", "The remaining notes are on the crystal's structure and ground state.", "The crystal lies 111 meV per atom above another structure of this formula, a measured one (COD 9006486) in space group Im-3m."]}, "run_times": {"this_property": ["Choice of a supercell: 2 s on 16 vCPUs (AMD EPYC).", "r²SCAN single point, 3 runs (8 atoms, 1,024 k-points): 7 to 11 s each on 4 vCPUs (AMD EPYC), summing to 27 s.", "r²SCAN single point, 9 runs: from 34 s (64 atoms, 3×3×3 k-mesh, spin-polarised) to 4.9 min (63 atoms, 128 k-points) on 16 vCPUs (AMD EPYC), summing to 20 min.", "r²SCAN relaxation in a fixed cell, 8 runs (3×3×3 k-mesh): from 24 s (64 atoms, 4 steps) to 2.2 min (63 atoms, 5 steps) on 16 vCPUs (AMD EPYC), summing to 8.4 min.", "Together these used 7.5 vCPU-hours.", "Its runs, timed or not, include those on the perfect crystal, but not any shared ones behind its elements' energies and its competing phases."]}}